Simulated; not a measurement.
{"material": "amorphous SiO₂/largely crystalline HfO₂ with an oxide layer of 75% Tm and 25% In", "family": "dipole layers between amorphous silica and largely crystalline hafnia", "design": {"dopant": "Tm", "codopant": "In", "share": 25}, "added_cations_1e14_per_cm2": {"In": 1.81, "Tm": 5.44}, "method": "Learned potentials made this structure. NEP89 quenched the two films, and PET-MAD relaxed them, and then, with every mass set to 25 u, melted the middle of the stack at 5000 K, held it at 3200 K for 4.5 ps, cooled it to 1400 K in 9 ps and then to 100 K, and relaxed it. r²SCAN in our DFT code at 500 eV (PAW, Γ point, dipole correction) then relaxed it for up to 12 steps, towards 0.12 eV/Å. Atoms tagged 0 stayed where the potentials put them, and those tagged 2 moved as one body. The undoped stacks' and crystalline oxides' values were calculated beforehand in our DFT code, with the same PAW files. A threshold shift is the vacuum step of a blank, which is the same stack with a layer of HfO₂, less this stack's. The learned potential is poor for open 4f shells, so it melted Lu in place of Tm, and only the DFT relaxation tells the two apart. There Tm is trivalent, with its 4f electrons held in the core, so their levels are left out of the gap.", "check_against_measurements": "This method missed its check: for six elements, differences between mean shifts were 0.32 V off, where 0.25 was allowed and predicting no change gives 0.44. That supports a large change's direction, and not its size. The other quantities are unchecked. No measured shift was compared for In. No measured shift was compared for Tm.", "limits": "There is no silicon channel, gate metal or fixed charge, and the layer was put at the interface by hand. The potentials have no explicit long-range electrostatics. PET-MAD's energies favour large dipoles more than r²SCAN's do, so it probably exaggerates differences between layers. The slab's free faces can set its gap. The melt's height is fixed by an assumed volume for each oxide, which the added thickness mostly repeats.", "note": "This is one small glass. Its step scatters from glass to glass by 0.6 to 1.2 V, depending on the layer, so only the mean of many is a prediction. A state's shares are as our DFT code divides it among the atoms, and another division would give other shares.", "caution": "Some of these results are doubtful; see the notes after them.", "zero_of_the_shifts": "The blank only adds HfO₂ to HfO₂, which should shift nothing, yet its vacuum step lies 0.26 ± 0.05 V from that of the stack with no layer, for an unknown cause. So the zero of these shifts is unsure by about that much, and those from the blank were mostly more negative than the measured ones. This layer's mean shift is negative from the blank and positive from the stack with no layer, so the calculation doesn't show which way it moves a threshold.", "threshold_shift_of_all_cells_V": {"mean": -0.171, "standard_error": 0.075, "cells": 128, "mean_from_the_stack_with_no_layer": 0.094}, "r2SCAN": {"vacuum_step_hafnia_less_silica_eV": -1.073, "slab_gap_eV": 3.508, "highest_filled_state_shares": {"Si": 0.01, "O": 0.95, "Hf": 0.01, "Tm": 0.03, "In": 0.0}, "lowest_empty_state_shares": {"Si": 0.04, "O": 0.55, "Hf": 0.11, "Tm": 0.04, "In": 0.26}, "threshold_shift_V": -1.019, "largest_force_left_eV_per_angstrom": 0.504, "dopants": {"In": {"effective_coordination_number": 5.53, "oxygen_bond_angstrom": 2.186, "share_of_its_oxygens_on_Si": 0.25, "share_of_its_oxygens_on_Hf": 0.83}, "Tm": {"effective_coordination_number": 5.71, "oxygen_bond_angstrom": 2.214, "share_of_its_oxygens_on_Si": 0.44, "share_of_its_oxygens_on_Hf": 0.63}}, "Si_O_Si_bridges": 42, "oxygens_on_one_Si": 12, "O_O_bonds": 0}, "structure_from_the_learned_potentials": {"cell_angstrom": [10.5, 10.5, 29.0], "elements": "Si O Si Si Si O O O O Si O O Si O O O O O Si O O Si O O Si Si O Si O Si O O O O Si O O Si O Si O O O Si Si O Si Si Si O Si O O O Si O O O O O O O O Si O O O O O Si O O O Hf Hf Hf Hf Hf Hf O Hf O Hf O O O O O Hf Hf O O O O Hf O O O Hf O O O O O Hf O O O O Hf Hf Hf Hf O O O O O O O O Hf O Hf O O O Hf O O O O Hf O O O O Hf O Hf O O Hf O O Tm O O O Tm O Tm Tm In Tm In O O O O O O O Tm", "tags": "11110110001110111110001100100110001001000111100100111100011001000011011112122121111121212221122221111212121121221211221111211221112211222222122211111111111111111111", "positions_angstrom": [[9.109, 7.552, 12.249], [9.458, 0.457, 12.228], [6.522, 8.73, 11.497], [2.232, 7.127, 9.42], [8.864, 7.868, 6.314], [0.568, 4.672, 11.981], [2.502, 7.887, 10.825], [5.533, 2.681, 6.651], [7.373, 4.471, 6.011], [2.384, 2.802, 8.867], [5.467, 6.99, 15.098], [9.437, 4.286, 10.197], [5.666, 4.897, 11.64], [10.433, 10.126, 8.542], [5.012, 8.611, 11.994], [8.77, 1.2, 9.768], [9.122, 7.546, 10.562], [3.147, 1.665, 9.65], [7.962, 7.413, 9.379], [9.747, 3.645, 5.362], [7.304, 3.575, 8.455], [9.928, 2.061, 5.742], [7.213, 4.766, 11.488], [0.41, 0.47, 14.513], [4.35, 5.27, 8.771], [6.373, 3.944, 7.162], [3.969, 9.761, 10.006], [0.784, 9.171, 7.53], [3.167, 4.187, 8.652], [4.363, 6.364, 14.082], [1.269, 5.842, 9.739], [6.188, 0.344, 5.632], [8.029, 0.079, 7.478], [1.421, 7.861, 8.215], [0.57, 4.553, 10.389], [2.064, 2.247, 7.403], [4.922, 0.519, 7.985], [5.824, 2.08, 12.052], [10.311, 8.581, 6.393], [8.949, 4.845, 6.144], [3.718, 6.763, 8.85], [8.942, 6.151, 13.086], [7.552, 8.088, 12.596], [8.446, 4.592, 8.954], [4.424, 0.707, 9.534], [1.906, 10.106, 6.846], [2.13, 1.106, 6.27], [8.246, 0.83, 11.239], [5.07, 1.144, 6.485], [5.334, 5.141, 7.502], [3.525, 9.049, 11.41], [2.105, 3.084, 13.7], [5.399, 1.397, 10.645], [7.583, 5.884, 9.226], [7.746, 10.481, 5.872], [3.649, 1.097, 5.686], [9.071, 6.394, 5.639], [5.017, 5.108, 10.202], [5.006, 3.487, 12.175], [9.815, 1.931, 7.371], [0.899, 1.515, 5.271], [5.624, 1.587, 13.584], [9.45, 4.824, 7.701], [9.256, 0.728, 8.31], [8.181, 7.773, 7.799], [7.981, 8.925, 5.432], [5.306, 6.016, 12.752], [7.126, 10.209, 11.291], [8.751, 1.072, 5.155], [9.482, 0.828, 13.818], [6.652, 8.116, 9.998], [1.112, 3.174, 9.767], [1.996, 9.077, 19.353], [7.063, 9.128, 23.416], [7.267, 4.933, 19.743], [8.813, 6.544, 22.317], [5.31, 1.293, 22.315], [8.762, 2.093, 18.41], [5.31, 6.542, 22.318], [0.108, 6.029, 17.899], [7.235, 2.317, 15.057], [8.135, 0.526, 14.637], [3.417, 5.147, 19.649], [1.777, 6.366, 20.201], [1.809, 10.423, 23.786], [8.71, 1.114, 20.196], [0.066, 5.136, 21.838], [1.837, 1.026, 20.197], [0.062, 9.131, 23.417], [1.81, 6.543, 22.322], [0.058, 10.385, 21.833], [8.589, 6.395, 16.103], [6.946, 6.038, 18.167], [3.559, 10.38, 21.831], [0.062, 3.879, 23.419], [7.062, 2.406, 22.027], [1.809, 2.729, 23.842], [5.587, 2.395, 16.196], [0.197, 5.152, 19.751], [10.472, 0.993, 18.269], [8.859, 6.262, 20.166], [8.812, 7.98, 23.844], [2.971, 7.057, 13.604], [5.31, 10.421, 23.787], [7.033, 10.071, 19.639], [0.062, 7.661, 22.027], [3.793, 4.913, 14.61], [9.522, 2.479, 13.913], [8.809, 10.422, 23.791], [3.518, 10.269, 19.786], [8.812, 1.293, 22.316], [3.562, 9.129, 23.415], [0.087, 10.019, 19.602], [1.811, 7.983, 23.845], [5.1, 8.904, 19.726], [6.872, 3.135, 19.146], [7.063, 10.379, 21.831], [3.56, 7.655, 22.029], [5.348, 6.074, 20.15], [10.374, 8.798, 17.991], [1.926, 8.335, 15.833], [5.445, 7.346, 18.477], [0.061, 2.413, 22.024], [0.888, 2.492, 15.127], [0.36, 3.132, 17.033], [7.062, 7.656, 22.028], [8.808, 5.171, 23.788], [5.365, 2.092, 18.231], [9.164, 4.032, 18.978], [10.36, 8.275, 12.89], [5.311, 2.729, 23.841], [3.557, 5.128, 21.835], [9.626, 4.74, 16.603], [7.156, 0.856, 18.04], [7.059, 5.13, 21.833], [3.56, 2.406, 22.028], [5.309, 5.17, 23.791], [3.56, 3.878, 23.418], [8.813, 2.73, 23.844], [1.808, 1.295, 22.313], [1.727, 3.9, 19.426], [5.312, 7.98, 23.842], [7.061, 3.877, 23.416], [1.811, 5.172, 23.798], [6.902, 8.675, 18.031], [1.763, 5.209, 13.646], [7.338, 4.116, 14.208], [3.605, 6.573, 18.164], [4.244, 3.669, 18.666], [1.657, 7.703, 17.682], [2.814, 9.891, 12.536], [8.856, 4.105, 12.533], [1.54, 9.006, 13.96], [7.3, 6.269, 14.487], [4.011, 2.801, 14.65], [1.89, 2.146, 18.205], [3.679, 0.9, 18.159], [5.368, 1.003, 20.144], [7.497, 2.163, 11.872], [2.588, 2.132, 16.096], [8.31, 3.094, 16.579], [8.748, 9.058, 19.896], [0.272, 4.63, 14.986], [8.716, 7.579, 18.168]]}, "structure_after_r2SCAN": {"cell_angstrom": [10.5, 10.5, 29.0], "elements": "Si O Si Si Si O O O O Si O O Si O O O O O Si O O Si O O Si Si O Si O Si O O O O Si O O Si O Si O O O Si Si O Si Si Si O Si O O O Si O O O O O O O O Si O O O O O Si O O O Hf Hf Hf Hf Hf Hf O Hf O Hf O O O O O Hf Hf O O O O Hf O O O Hf O O O O O Hf O O O O Hf Hf Hf Hf O O O O O O O O Hf O Hf O O O Hf O O O O Hf O O O O Hf O Hf O O Hf O O Tm O O O Tm O Tm Tm In Tm In O O O O O O O Tm", "tags": "11110110001110111110001100100110001001000111100100111100011001000011011112122121111121212221122221111212121121221211221111211221112211222222122211111111111111111111", "positions_angstrom": [[9.067, 7.433, 12.146], [9.38, -0.009, 11.984], [6.48, 8.665, 11.422], [2.232, 7.126, 9.408], [8.864, 7.868, 6.314], [0.627, 4.696, 11.985], [2.491, 7.918, 10.788], [5.533, 2.681, 6.651], [7.373, 4.471, 6.011], [2.384, 2.802, 8.867], [5.361, 6.588, 15.372], [9.472, 4.285, 10.2], [5.72, 4.773, 11.631], [10.433, 10.126, 8.542], [5.006, 8.422, 11.982], [8.729, 1.211, 9.745], [9.122, 7.514, 10.478], [3.121, 1.639, 9.649], [7.94, 7.371, 9.342], [9.747, 3.645, 5.362], [7.304, 3.575, 8.455], [9.928, 2.061, 5.742], [7.234, 4.475, 11.454], [0.341, -0.036, 14.353], [4.35, 5.27, 8.771], [6.373, 3.944, 7.162], [4.049, 9.837, 10.159], [0.784, 9.171, 7.53], [3.167, 4.187, 8.652], [4.371, 6.064, 14.149], [1.277, 5.843, 9.71], [6.188, 0.344, 5.632], [8.029, 0.079, 7.478], [1.421, 7.861, 8.215], [0.603, 4.568, 10.401], [2.064, 2.247, 7.403], [4.922, 0.519, 7.985], [5.839, 2.017, 11.896], [10.311, 8.581, 6.393], [8.949, 4.845, 6.144], [3.718, 6.763, 8.85], [8.807, 6.013, 12.899], [7.573, 8.099, 12.488], [8.462, 4.566, 8.968], [4.431, 0.731, 9.513], [1.906, 10.106, 6.846], [2.13, 1.106, 6.27], [8.183, 0.671, 11.153], [5.07, 1.144, 6.485], [5.334, 5.141, 7.502], [3.543, 8.987, 11.463], [2.034, 2.95, 13.577], [5.493, 1.577, 10.396], [7.569, 5.84, 9.242], [7.746, 10.481, 5.872], [3.649, 1.097, 5.686], [9.071, 6.394, 5.639], [4.984, 5.139, 10.258], [4.994, 3.395, 12.182], [9.815, 1.931, 7.371], [0.899, 1.515, 5.271], [5.502, 1.29, 13.297], [9.45, 4.824, 7.701], [9.256, 0.728, 8.31], [8.181, 7.773, 7.799], [7.981, 8.925, 5.432], [5.541, 5.808, 12.938], [6.928, 10.187, 11.117], [8.751, 1.072, 5.155], [9.448, 0.297, 13.591], [6.606, 8.036, 9.935], [1.125, 3.177, 9.778], [1.816, 8.292, 19.003], [6.916, 8.31, 22.996], [7.088, 4.189, 19.321], [8.666, 5.726, 21.897], [5.164, 0.474, 21.895], [8.502, 1.321, 18.092], [5.164, 5.724, 21.898], [-0.129, 5.317, 17.612], [7.175, 1.812, 14.695], [8.051, 0.017, 14.332], [3.294, 4.4, 19.229], [1.622, 5.578, 19.747], [1.663, 9.605, 23.366], [8.628, 0.335, 19.812], [-0.081, 4.318, 21.418], [1.684, 0.24, 19.77], [-0.085, 8.313, 22.997], [1.664, 5.724, 21.902], [-0.088, 9.567, 21.413], [8.616, 5.979, 15.84], [6.854, 5.191, 17.649], [3.413, 9.562, 21.411], [-0.085, 3.061, 22.999], [6.916, 1.587, 21.607], [1.662, 1.911, 23.422], [5.564, 1.868, 15.888], [0.044, 4.29, 19.362], [10.342, 0.444, 17.82], [8.682, 5.482, 19.78], [8.666, 7.162, 23.424], [3.151, 6.85, 13.464], [5.164, 9.603, 23.368], [6.813, 9.219, 19.216], [-0.084, 6.843, 21.607], [3.749, 4.629, 14.585], [9.524, 1.946, 13.613], [8.663, 9.604, 23.372], [3.371, 9.442, 19.358], [8.666, 0.475, 21.896], [3.415, 8.31, 22.995], [-0.049, 9.388, 19.156], [1.665, 7.164, 23.425], [4.887, 8.069, 19.095], [6.652, 2.366, 18.771], [6.917, 9.56, 21.411], [3.414, 6.837, 21.61], [5.221, 5.276, 19.64], [10.285, 8.169, 17.561], [1.413, 6.88, 15.328], [5.344, 6.523, 17.723], [-0.086, 1.595, 21.604], [0.819, 2.088, 14.795], [0.49, 2.869, 16.624], [6.916, 6.837, 21.608], [8.662, 4.353, 23.368], [5.175, 1.303, 17.832], [8.972, 3.238, 18.623], [10.388, 8.042, 12.777], [5.165, 1.911, 23.421], [3.411, 4.31, 21.415], [9.338, 4.111, 16.215], [6.942, 0.051, 17.675], [6.912, 4.311, 21.413], [3.414, 1.588, 21.608], [5.163, 4.352, 23.371], [3.413, 3.059, 22.998], [8.666, 1.912, 23.424], [1.662, 0.476, 21.893], [1.604, 3.09, 19.166], [5.165, 7.162, 23.422], [6.915, 3.059, 22.996], [1.665, 4.354, 23.378], [6.816, 7.874, 17.617], [1.646, 5.158, 13.849], [7.489, 3.783, 14.252], [3.425, 5.754, 17.704], [3.97, 2.834, 18.227], [1.442, 6.813, 17.427], [2.821, 9.707, 12.669], [8.995, 3.895, 12.546], [1.513, 8.588, 13.928], [7.255, 5.974, 14.366], [3.926, 2.457, 14.435], [1.802, 1.485, 17.797], [3.519, 0.074, 17.717], [5.199, 0.174, 19.737], [7.526, 1.983, 11.93], [2.516, 1.488, 15.699], [8.366, 2.262, 16.241], [8.616, 8.359, 19.491], [-0.136, 4.142, 14.55], [8.666, 6.87, 17.882]]}, "notes_on_the_results": {"known_limit": "Where our DFT code holds a lanthanide's 4f shell in the core, it uses pslibrary's PAW files with an added f projector. That projector was set by agreement with VASP, so a repeat in VASP isn't wholly independent. "}, "run_times": ["melt and quench of 2 cells with the learned potential PET-MAD, 64 runs (164 atoms): 2,062 to 6,628 s each on 4 vCPUs (AMD EPYC, Intel Xeon).", "r²SCAN relaxation in our DFT code, 128 runs (164 atoms): 166 to 1,168 s each on 16 vCPUs (AMD EPYC, Intel Xeon).", "HSE06 single point in our DFT code, 4 runs (164 atoms): 522 to 1,091 s each on 16 vCPUs (AMD EPYC, Intel Xeon)."]}